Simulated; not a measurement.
{"material": "amorphous Hf₀.₉La₀.₁O₁.₉₅ on Si", "family": "amorphous insulators on silicon, germanium and other cubic channels", "design": {"channel": "Si", "host": "Hf", "guest": "La", "share": 0.1, "nitrogen": 0}, "what": "one cell of amorphous Hf₀.₉La₀.₁O₁.₉₅", "formula": "Hf32La4O70", "method": "Quenched from the melt with the learned potential PET-MAD, which also gave the vibrations, and relaxed with its cell in r²SCAN (our DFT code). The gap with vibrations is from one snapshot, so its difference from the gap at rest is noisy. A gap is at Γ. It passes over one filled level for every 20 anions, and up to as many empty ones that are spread over fewer than ten atoms. The optical permittivity is from r²SCAN in VASP.", "check_against_measurements": {"summary": "This method failed its check, against internal photoemission from one group on 12 channels and photoemission from seven groups on silicon. Between channels, a change in the insulator's conduction edge over the channel's valence edge was 0.68 eV off (root mean square), where 0.5 was allowed and predicting no change gives 0.70. A change of insulator was 0.69 eV off for electrons, against 0.64, and 0.87 for holes, against 0.92. Without silica, both were about twice as far off as predicting no change. Against internal photoemission, the conduction edges of insulators other than silica lay 0.5 eV too low on silicon, on average, and 0.5 eV too high on germanium. Barriers for holes were 0.7 eV too high on average, and Al₂O₃'s and HfO₂'s on silicon 0.9 to 2.3 eV too high. Nine of the alloy channels weren't compared, SiGe among them. The channel's gap, which the barrier for electrons subtracts, is unchecked, as are the density, the permittivity and the bonds.", "properties": {}}, "caveats": ["By our own rule, a cell is partly crystallised if its cations' strongest Bragg peak is over half a perfect crystal's. Glassy ones have 0.15 to 0.4 of it, and some lie between.", "The hybrid's gaps of these glasses can miss those of real films by about 2 eV either way. Silica's is 9.9 eV against a measured 8.9 (Afanas'ev and Stesmans, 2000)."], "quench_ps": 13.8, "partly_crystallised": false, "density_g_cm3": 7.922, "optical_permittivity_zz": 3.852, "gap_ev": {"r2scan": 4.652, "hse06": 5.762, "dielectric_dependent_pbe0": 6.611, "dielectric_dependent_pbe0_with_vibrations": 6.112}, "cations": {"Hf": {"anions_around": 6.188, "median_bond_angstrom": 2.092}, "La": {"anions_around": 6.75, "median_bond_angstrom": 2.498}}, "largest_force_left_ev_angstrom": 0.047, "structure_from_learned_potential": {"lattice_angstrom": [[11.563, 0.0, 0.0], [0.0, 11.563, 0.0], [0.0, 0.0, 11.563]], "sites_fractional": [["O", 0.6921, 0.4822, 0.4386], ["O", 0.9148, 0.1077, 0.6218], ["O", 0.5698, 0.2668, 0.278], ["O", 0.7266, 0.2377, 0.0949], ["O", 0.738, 0.4647, 0.6668], ["O", 0.2691, 0.6395, 0.7691], ["Hf", 0.8448, 0.5014, 0.8141], ["Hf", 0.9708, 0.5357, 0.0593], ["Hf", 0.7254, 0.5622, 0.2743], ["Hf", 0.0794, 0.0796, 0.9779], ["Hf", 0.0575, 0.8657, 0.4553], ["Hf", 0.3305, 0.4862, 0.791], ["Hf", 0.9143, 0.2793, 0.5915], ["O", 0.0362, 0.4877, 0.8945], ["O", 0.8876, 0.9182, 0.8216], ["O", 0.886, 0.2489, 0.4148], ["Hf", 0.8236, 0.0759, 0.4649], ["O", 0.8436, 0.405, 0.9755], ["O", 0.2487, 0.331, 0.8312], ["Hf", 0.8934, 0.2525, 0.0554], ["O", 0.4518, 0.4414, 0.6711], ["O", 0.723, 0.9859, 0.1374], ["La", 0.6293, 0.3903, 0.9972], ["Hf", 0.4116, 0.4622, 0.4918], ["O", 0.1111, 0.3397, 0.3534], ["O", 0.3977, 0.0767, 0.4801], ["O", 0.3495, 0.6047, 0.1755], ["O", 0.0706, 0.6812, 0.042], ["O", 0.5339, 0.3223, 0.4851], ["La", 0.1676, 0.7168, 0.2202], ["La", 0.9125, 0.9462, 0.1944], ["Hf", 0.7498, 0.8661, 0.6852], ["O", 0.0628, 0.9167, 0.0365], ["Hf", 0.3279, 0.2672, 0.9785], ["O", 0.3983, 0.4526, 0.9494], ["O", 0.7026, 0.9801, 0.544], ["O", 0.0902, 0.2619, 0.6357], ["O", 0.0077, 0.7988, 0.2987], ["Hf", 0.0761, 0.3489, 0.8046], ["O", 0.7185, 0.1206, 0.3337], ["O", 0.1353, 0.9765, 0.5824], ["O", 0.4293, 0.997, 0.7168], ["O", 0.1554, 0.4708, 0.6867], ["Hf", 0.1511, 0.2426, 0.206], ["O", 0.8842, 0.0835, 0.9821], ["O", 0.7366, 0.254, 0.5613], ["O", 0.8081, 0.5977, 0.1222], ["Hf", 0.3625, 0.9573, 0.3356], ["O", 0.0721, 0.7978, 0.7793], ["O", 0.9116, 0.8758, 0.591], ["Hf", 0.8256, 0.5625, 0.5423], ["O", 0.3837, 0.8329, 0.2172], ["O", 0.3064, 0.2937, 0.5209], ["Hf", 0.4195, 0.219, 0.3685], ["O", 0.8895, 0.644, 0.9157], ["O", 0.5743, 0.7379, 0.0525], ["O", 0.032, 0.2479, 0.9389], ["O", 0.9942, 0.3627, 0.1499], ["O", 0.628, 0.7105, 0.312], ["O", 0.1028, 0.7185, 0.5359], ["Hf", 0.0089, 0.9726, 0.7007], ["O", 0.119, 0.0618, 0.8109], ["O", 0.9483, 0.9969, 0.3883], ["O", 0.6875, 0.5499, 0.8849], ["O", 0.9324, 0.594, 0.686], ["O", 0.3818, 0.3934, 0.325], ["Hf", 0.5263, 0.996, 0.5773], ["Hf", 0.3999, 0.4414, 0.1626], ["Hf", 0.7505, 0.9729, 0.9464], ["Hf", 0.9896, 0.7935, 0.9331], ["O", 0.2199, 0.1488, 0.0535], ["O", 0.0144, 0.1395, 0.1539], ["Hf", 0.6056, 0.3312, 0.655], ["La", 0.2724, 0.1179, 0.6653], ["O", 0.5664, 0.5199, 0.1786], ["Hf", 0.1594, 0.3857, 0.5199], ["O", 0.8724, 0.5858, 0.3718], ["Hf", 0.1112, 0.6515, 0.6882], ["O", 0.4679, 0.2854, 0.0803], ["O", 0.0442, 0.5526, 0.2242], ["O", 0.2466, 0.3626, 0.1195], ["Hf", 0.7223, 0.6954, 0.9763], ["O", 0.4708, 0.0728, 0.2569], ["O", 0.546, 0.1646, 0.6467], ["Hf", 0.5832, 0.7424, 0.4876], ["O", 0.7427, 0.7121, 0.5614], ["O", 0.7935, 0.3964, 0.2614], ["O", 0.6838, 0.0111, 0.7778], ["O", 0.9712, 0.4358, 0.5095], ["O", 0.2535, 0.5222, 0.4867], ["O", 0.3792, 0.1542, 0.8632], ["O", 0.8379, 0.8317, 0.0278], ["Hf", 0.5396, 0.1103, 0.8198], ["O", 0.7027, 0.8039, 0.8472], ["O", 0.6035, 0.2825, 0.8238], ["O", 0.2676, 0.1583, 0.2995], ["Hf", 0.9619, 0.432, 0.3198], ["Hf", 0.4939, 0.7044, 0.1916], ["Hf", 0.6178, 0.1187, 0.1674], ["O", 0.5989, 0.0713, 0.9823], ["O", 0.5768, 0.8322, 0.6375], ["O", 0.4842, 0.8793, 0.437], ["O", 0.4783, 0.6162, 0.4832], ["O", 0.9059, 0.3444, 0.7524], ["O", 0.2066, 0.8919, 0.3642], ["Hf", 0.7003, 0.3035, 0.3853]]}, "structure_after_r2scan": {"lattice_angstrom": [[11.562, -0.05, -0.181], [-0.05, 11.748, 0.107], [-0.181, 0.107, 11.404]], "sites_fractional": [["O", 0.6896, 0.4785, 0.4365], ["O", 0.9187, 0.1037, 0.6301], ["O", 0.5767, 0.2584, 0.2809], ["O", 0.7306, 0.2327, 0.0976], ["O", 0.728, 0.4734, 0.6706], ["O", 0.2686, 0.64, 0.7766], ["Hf", 0.8389, 0.5024, 0.8137], ["Hf", 0.9702, 0.5374, 0.0586], ["Hf", 0.7193, 0.558, 0.2754], ["Hf", 0.0757, 0.0792, 0.9758], ["Hf", 0.0678, 0.867, 0.4512], ["Hf", 0.3362, 0.4913, 0.7947], ["Hf", 0.9171, 0.2716, 0.5961], ["O", 0.036, 0.4923, 0.897], ["O", 0.8856, 0.9163, 0.8193], ["O", 0.8835, 0.2308, 0.425], ["Hf", 0.8363, 0.0596, 0.4703], ["O", 0.8416, 0.4021, 0.9699], ["O", 0.2496, 0.3446, 0.8446], ["Hf", 0.8934, 0.2517, 0.0504], ["O", 0.4488, 0.4427, 0.6699], ["O", 0.7239, 0.9785, 0.1398], ["La", 0.6287, 0.3904, 0.0039], ["Hf", 0.4104, 0.4609, 0.4853], ["O", 0.1062, 0.3382, 0.3534], ["O", 0.4028, 0.0773, 0.4747], ["O", 0.3456, 0.6089, 0.1719], ["O", 0.0709, 0.6817, 0.0406], ["O", 0.5318, 0.3222, 0.4852], ["La", 0.172, 0.7224, 0.2168], ["La", 0.9162, 0.9495, 0.1921], ["Hf", 0.7481, 0.865, 0.6849], ["O", 0.0619, 0.9171, 0.0369], ["Hf", 0.3264, 0.2573, 0.9814], ["O", 0.4089, 0.4662, 0.9557], ["O", 0.7023, 0.9824, 0.5493], ["O", 0.0946, 0.264, 0.6447], ["O", 0.0131, 0.7992, 0.2968], ["Hf", 0.0772, 0.3583, 0.8073], ["O", 0.7221, 0.1103, 0.3385], ["O", 0.1379, 0.9762, 0.5834], ["O", 0.4297, 0.999, 0.7173], ["O", 0.1564, 0.4749, 0.6847], ["Hf", 0.1483, 0.2489, 0.2058], ["O", 0.8815, 0.0801, 0.9815], ["O", 0.7396, 0.2707, 0.5726], ["O", 0.806, 0.5888, 0.1218], ["Hf", 0.3694, 0.9581, 0.3295], ["O", 0.0679, 0.7967, 0.7806], ["O", 0.907, 0.8859, 0.5802], ["Hf", 0.8219, 0.561, 0.5424], ["O", 0.3866, 0.832, 0.2155], ["O", 0.3039, 0.2936, 0.5211], ["Hf", 0.423, 0.2211, 0.3629], ["O", 0.886, 0.645, 0.9141], ["O", 0.5754, 0.7406, 0.0517], ["O", 0.0297, 0.2457, 0.933], ["O", 0.9891, 0.3666, 0.1481], ["O", 0.6256, 0.7055, 0.3134], ["O", 0.1067, 0.7219, 0.5412], ["Hf", 0.0137, 0.9629, 0.7022], ["O", 0.1195, 0.0575, 0.8118], ["O", 0.9619, 0.9976, 0.3839], ["O", 0.683, 0.5501, 0.8881], ["O", 0.9324, 0.5928, 0.6846], ["O", 0.3861, 0.3925, 0.3166], ["Hf", 0.5279, 0.996, 0.5799], ["Hf", 0.3925, 0.4494, 0.1495], ["Hf", 0.7464, 0.969, 0.9476], ["Hf", 0.9847, 0.7939, 0.9354], ["O", 0.2183, 0.1447, 0.0539], ["O", 0.0144, 0.1444, 0.1519], ["Hf", 0.602, 0.333, 0.6573], ["La", 0.2714, 0.1189, 0.6595], ["O", 0.5626, 0.5211, 0.1759], ["Hf", 0.159, 0.3846, 0.5213], ["O", 0.8695, 0.5873, 0.3717], ["Hf", 0.1101, 0.6508, 0.6938], ["O", 0.4641, 0.2887, 0.0833], ["O", 0.0467, 0.5556, 0.2252], ["O", 0.2416, 0.3622, 0.1098], ["Hf", 0.7195, 0.6921, 0.9771], ["O", 0.4679, 0.0747, 0.2462], ["O", 0.5515, 0.1642, 0.6462], ["Hf", 0.5796, 0.7412, 0.4881], ["O", 0.7414, 0.7108, 0.5613], ["O", 0.7944, 0.394, 0.2686], ["O", 0.6775, 0.0076, 0.7798], ["O", 0.9671, 0.4292, 0.507], ["O", 0.2519, 0.517, 0.4767], ["O", 0.377, 0.1609, 0.8544], ["O", 0.8372, 0.8281, 0.0304], ["Hf", 0.5384, 0.112, 0.8203], ["O", 0.701, 0.8029, 0.8476], ["O", 0.6014, 0.2828, 0.8284], ["O", 0.2671, 0.1655, 0.2965], ["Hf", 0.9624, 0.439, 0.3187], ["Hf", 0.4928, 0.7049, 0.1882], ["Hf", 0.6247, 0.1125, 0.1728], ["O", 0.5989, 0.07, 0.9848], ["O", 0.5758, 0.8309, 0.6379], ["O", 0.4894, 0.882, 0.4342], ["O", 0.4741, 0.6161, 0.4809], ["O", 0.9078, 0.3545, 0.7477], ["O", 0.2137, 0.8929, 0.3618], ["Hf", 0.7067, 0.2965, 0.3908]]}, "run_times": ["r²SCAN and HSE06 on the channel's crystal in our DFT code (8 atoms): 26 s on 16 vCPUs (Intel Xeon).", "melt, quench and vibrations of the glass with PET-MAD, 6 runs (106 atoms): 1,339 to 1,938 s each on 4 vCPUs (AMD EPYC).", "r²SCAN relaxation of the glass in our DFT code, 6 runs (106 atoms): 173 to 441 s each on 16 vCPUs (AMD EPYC, Intel Xeon).", "levels of the glass in our DFT code, once with HSE06 and twice with dielectric-dependent PBE0, 6 runs (106 atoms): 516 to 2,639 s each on 16 vCPUs (AMD EPYC, Intel Xeon).", "melt and quench of the insulator on the channel with PET-MAD, 10 runs (213 atoms): 608 to 1,658 s each on 16 vCPUs (AMD EPYC, Intel Xeon).", "r²SCAN relaxation of the stack in our DFT code, 10 runs (213 atoms): 136 to 218 s each on 16 vCPUs (AMD EPYC)."]}